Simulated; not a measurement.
{"film": "amorphous In–Ga–Zn oxide (In:Ga:Zn = 1:3:6)", "defect": "one added H", "method": "Plane-wave PAW DFT in VASP 6.6.1, with the potentials In_d, Ga_d_GW, Zn, O and H, at 450 eV, in a periodic amorphous cell of about 72 metal atoms, made self-consistent at the one k-point (¼, ¼, ¼). Each run begins with a rough one in PBEsol, which in a charged cell gives a BRMIX warning, as it starts from neutral atoms. Every run is a single point at a structure that r²SCAN relaxed in our DFT code, in a cell that a learned potential had quenched. A defect's structure is a minimum from a search about one site. It needn't be the lowest there, nor its charge the stable one. The cell has one defect for about 100 O, and a uniform background cancels any charge. Its O are matched to the perfect film's by the least movement, which also names any vacant site, and a distance from the defect is from the nearest of that site and its H. r²SCAN and LAK are meta-GGAs, and HSE06 is a screened hybrid. A quadrupole coupling, as NMR sees it, is C_Q = eQV_zz/h, where V_zz is the largest principal value in size of the electric field gradient at the nucleus, with the atoms at rest and no spin. η is that tensor's asymmetry, from 0 to 1, and near 1 the sign of C_Q means little. Q is 2.85783 for ²H, −25.58 for ¹⁷O, 772 for ¹¹⁵In, 107 for ⁷¹Ga and 122 for ⁶⁷Zn, in mb (Pyykkö, Mol. Phys. 116, 1328, 2018), the last good to 8%. The cores are frozen, so their polarisation is left out. The atoms described are any H, any hydroxyl's O, the nearest metal to any H on metal and, where electrons are trapped, the nearby metal or pair of metals whose spheres gain most s electrons in r²SCAN. Beside an H, those must also match the metals that hold the electrons in our DFT code. If that leaves no O or no metal, the most changed one is added, which is that within 4 Å whose 1s level the defect moves most, up or down. In, Ga and Zn count as bonded to O within 2.65, 2.35 and 2.5 Å, and to H within 2.45, 2.2 and 2.25, and H to O within 1.3.", "film's_making": "The film is modelled by 8 cubic, periodic and stoichiometric cells of 154 atoms, with no surface and no hydrogen of their own. A learned potential cooled each from a melt, at 10 K/ps from 1,900 to 700 K, at no pressure. r²SCAN relaxed the cells to zero pressure, though a cube keeps a shear stress of about 1 GPa, and aged them: it put a vacancy (neutral, and +2) or a proton at each O, or a hydride beside each metal atom, relaxed, undid that and relaxed again, and kept any form that was over 0.04 eV lower with no O–O or metal–metal bond. A wider search can still find lower ones. A sputtered or ALD film isn't made so, and its structure may differ.", "known_errors": "Against PySCF's r²SCAN with all electrons in 11 small molecules, the gradients at In, Ga and Zn were on average 10 to 12% too small with the usual potentials, and 2 to 4% with semicore ones, which free the next s and p shells. With either they were about 4% too small at O, and 3% too large at H. In four cells of amorphous InGaZnO₄, semicore potentials raised In's by 10%, Ga's by 9% and Zn's by 4%. No value here is corrected for that. In five defects' cells with the usual potentials, a cutoff of 600 eV or four k-points moved an element's in r²SCAN by under 1% on average. No larger cell was tried, and no second code has repeated a film.", "lab_check": "Against seven measured couplings of Zn, Ga and O in crystalline oxides and hydroxides, r²SCAN's median miss was 20%, which misses our bar of 15%, LAK's 20% and HSE06's 18%. r²SCAN's were 20 to 26% too small at three Ga, 43% at the one Zn, and up to 17% too large at three O. With semicore potentials, which we tried afterwards, its median miss was 18%. We found none at In or H, or in a film.", "series": "Quadrupole couplings: added H atoms in amorphous In–Ga–Zn oxide (In:Ga:Zn = 1:3:6)", "cell": {"name": "cell 1, site 138", "atoms_with_no_defect": "In7 Ga21 Zn42 O84", "side_Å": 12.53, "film's_density_g/cm³": 5.44}, "charge": "−1", "hydrogen_is": "a hydroxyl", "atoms_within_4_Å_of_the_defect_or_described_below,_by_their_numbers_in_this_cell,_xyz_in_Å": "H 154: 0.00 0.00 0.00; O 148: 0.64 -0.20 -0.75; O 140: -1.15 0.68 1.04; Ga 24: -0.50 0.17 -2.22; Zn 69: 2.07 1.20 -0.22; Zn 63: -0.28 0.29 2.68; O 77: -2.11 -0.45 -1.68; Zn 39: 1.48 -2.20 -0.91; O 146: 1.20 2.79 0.13; In 5: -2.98 -0.50 0.39; O 107: -1.94 -2.37 0.86; Ga 14: -1.97 2.34 0.95; O 130: 0.43 -1.55 2.77; O 138: 2.96 0.20 1.34; O 83: -0.82 2.03 -2.44; O 123: 2.05 -2.89 0.75; Zn 51: 0.08 3.40 -1.30; Zn 50: 2.40 -1.67 2.19; O 84: 1.04 1.86 3.02; O 149: -3.41 1.60 -0.06; O 132: 0.06 -3.45 -1.52; Ga 18: -1.37 -3.61 -0.39; O 71: 0.08 -0.10 -3.91; Zn 35: -2.82 1.97 -2.02; In 3: -4.55 -0.90 3.28", "about_this_form": ["Its H is bonded as at charge +1, and metals nearby trap the two further electrons. Except in Ga-rich films with no In, such forms nearly always lie over their site's form at +1 in HSE06, even with the Fermi level at the conduction edge."], "nuclei": [{"nucleus": "²H of atom 154", "is": "a hydroxyl's H", "neighbours_(and_how_many_O_each_metal_has)": "nearest O at 1.005 and 1.69 Å; its O has Ga at 1.90 Å (4 O), Zn at 2.08 Å (4 O), Zn at 2.18 Å (4 O)", "C_Q_MHz": {"r²SCAN": 0.185, "LAK": 0.183, "HSE06": 0.185}, "η": {"r²SCAN": 0.09, "LAK": 0.09, "HSE06": 0.09}}, {"nucleus": "¹⁷O of atom 148", "is": "a hydroxyl's O", "neighbours_(and_how_many_O_each_metal_has)": "Ga at 1.90 Å (4 O), Zn at 2.08 Å (4 O), Zn at 2.18 Å (4 O); H at 1.005 Å", "from_the_defect_Å": 1.01, "in_the_perfect_film": "Ga at 1.79 Å (4 O), Zn at 1.90 Å (4 O), Zn at 1.95 Å (4 O)", "moved_from_there_Å": 0.22, "in_the_perfect_film_in_r²SCAN": {"C_Q_MHz": 5.36, "η": 0.4}, "C_Q_MHz": {"r²SCAN": -3.92, "LAK": -4.18, "HSE06": -3.96}, "η": {"r²SCAN": 0.74, "LAK": 0.65, "HSE06": 0.78}}, {"nucleus": "¹¹⁵In of atom 3", "is": "a metal with a share of the trapped electrons", "neighbours": "O at 2.17, 2.17, 2.18 and 2.35 Å; nearest metal Zn at 2.91 Å", "from_the_defect_Å": 5.68, "in_the_perfect_film": "O at 2.02, 2.04, 2.09 and 2.13 Å; nearest metal Zn at 3.21 Å", "moved_from_there_Å": 0.4, "s_electrons_gained_in_r²SCAN": 0.09, "in_the_perfect_film_in_r²SCAN": {"C_Q_MHz": -227, "η": 0.73}, "C_Q_MHz": {"r²SCAN": 175, "LAK": -187, "HSE06": -187}, "η": {"r²SCAN": 0.97, "LAK": 0.93, "HSE06": 0.98}}, {"nucleus": "¹¹⁵In of atom 5", "is": "a metal with a share of the trapped electrons", "neighbours": "O at 2.19, 2.19, 2.25, 2.25 and 2.28 Å; nearest metal Zn at 3.01 Å", "from_the_defect_Å": 3.05, "in_the_perfect_film": "O at 2.17, 2.17, 2.19, 2.21, 2.21 and 2.24 Å; nearest metal Zn at 2.97 Å", "moved_from_there_Å": 0.25, "s_electrons_gained_in_r²SCAN": 0.08, "in_the_perfect_film_in_r²SCAN": {"C_Q_MHz": 79, "η": 0.32}, "C_Q_MHz": {"r²SCAN": -82, "LAK": -78, "HSE06": -84}, "η": {"r²SCAN": 0.5, "LAK": 0.62, "HSE06": 0.55}}], "other_atoms_within_4_Å": {"columns": "the atom (and its neighbours), its distance from the defect in Å, C_Q in MHz in the perfect film in r²SCAN, the same here in r²SCAN, LAK and HSE06, and η here in r²SCAN", "rows": ["O 140 (InGaZn) 1.69 4.86 2.84 2.70 2.99 0.87", "Ga 24 (4 O) 2.29 21.5 -20.4 -20.5 -21.3 0.32", "Zn 69 (4 O) 2.40 27.2 -29.3 -29.4 -30.8 0.43", "Zn 63 (4 O) 2.71 24.7 26.7 27.2 27.1 0.77", "O 77 (InGaZn, was InGaZn2) 2.74 2.92 3.37 3.14 3.54 0.91", "Zn 39 (4 O) 2.81 21.8 -30.8 -31.1 -32.5 0.55", "O 146 (Zn3) 3.04 4.51 4.89 4.52 5.06 0.48", "O 107 (In2GaZn) 3.18 2.24 -2.62 -2.42 -2.71 0.57", "Ga 14 (4 O) 3.20 26.6 21.6 21.7 22.6 0.52", "O 130 (InZn3) 3.21 -2.29 -2.49 -2.28 -2.71 0.73", "O 138 (Ga2Zn2) 3.26 -2.59 -2.60 -2.44 -2.74 0.44", "O 83 (GaZn3) 3.28 -1.27 -1.45 -1.42 -1.47 0.89", "O 123 (Zn3) 3.62 3.58 4.12 3.84 4.25 0.20", "Zn 51 (4 O) 3.64 22.3 21.0 21.3 21.6 0.66", "Zn 50 (5 O) 3.65 -14.0 19.4 19.8 19.9 0.89", "O 84 (GaZn3) 3.69 -1.34 -1.49 -1.46 -1.59 0.52", "O 149 (InGaZn2) 3.76 1.59 -1.40 1.44 -1.38 0.99", "O 132 (Ga2Zn) 3.77 4.99 5.27 4.87 5.49 0.53", "Ga 18 (4 O) 3.88 24.0 24.9 24.8 25.7 0.27", "O 71 (GaZn3) 3.91 2.66 3.24 3.03 3.36 0.78", "Zn 35 (4 O, was 5 O) 3.99 -21.2 -18.1 -18.3 -18.7 0.58"]}, "run_times": ["r²SCAN ground state, with core levels and field gradients, in VASP, 2 runs (154 to 155 atoms): 414 to 520 s each on 16 vCPUs (AMD EPYC, Intel Xeon).", "LAK ground state, with core levels and field gradients, in VASP (155 atoms): 739 s on 16 vCPUs (AMD EPYC).", "HSE06 ground state, with core levels and field gradients, in VASP (155 atoms): 3,587 s on 16 vCPUs (Intel Xeon)."]}